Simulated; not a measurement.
{"formula": "CuGaO2", "space_group": "R-3m", "property": "the optical frequencies, with the atoms that move in each", "method": {"name": "lattice dynamics at Γ, starting from the crystal as relaxed in LDA", "program": "our DFT code", "run_in": "LDA", "as_run": ["Our DFT code calculated the vibrations at Γ by perturbation theory in LDA, for the relaxed crystal."], "in_general": "The harmonic frequencies at the zone centre of the primitive cell are calculated in the ground state's own method and magnetic order, for a metal or an insulator. They leave out the longitudinal shift, anharmonicity and the rest of the zone, so they can't show that a crystal is stable. Against 15 or more crystals' measurements, r²SCAN's and HSE06's highest frequency was typically 2 or 3% off, more if soft. Our DFT code gives the force constants, or VASP the forces on displaced atoms, from which our own scripts take them. The scripts impose the crystal's symmetry and the acoustic sum rule, and find the modes."}, "notes": ["Our DFT code calculated the vibrations at Γ by perturbation theory in LDA, for the relaxed crystal."], "structure": {"cell": {"a": 2.936, "c": 16.923}, "sites": [["Cu", "3a", 0, 0, 0], ["Ga", "3b", 0, 0, 0.5], ["O", "6c", 0, 0, 0.1074]], "relaxed_in": "LDA", "starting_structure": "a calculated one from the Materials Project"}, "values": {"lowest_optical_vibration_at_Γ_in_cm⁻¹": 135, "highest_vibration_at_Γ_without_the_longitudinal_shift_in_cm⁻¹": 732}, "notes_on_the_results": {"notes": ["Optical vibrations at Γ in cm⁻¹, each with the element that has the largest share of its kinetic energy: 135 (×2, 60% Cu), 353 (53% Ga), 372 (×2, 100% O), 395 (×2, 76% O), 648 (79% O), 732 (100% O). In a polar crystal these are the transverse frequencies.", "Each element's frequency in cm⁻¹, if one of its atoms moved in every primitive cell, all in step, with the other atoms held, as a root mean square over sites and directions: Cu 225, Ga 238 and O 480. That leaves out the forces between an atom and its own copies, the nearest 2.9 Å away, so an atom that moved alone could be far faster. The root mean square of all the frequencies at Γ, with the three acoustic ones as zero, is 377 cm⁻¹."]}, "run_times": {"this_calculation": ["Our DFT code, LDA DFPT Γ-point phonons with their ground state (4 atoms, 432 k-points): 35 s on 4 vCPUs (AMD EPYC)."]}}